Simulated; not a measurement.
{"formula": "ZrNb4Ru5", "space_group": "P4/mmm", "property": "magnetic ground state among collinear orders", "method": {"name": "r²SCAN", "program": "dft", "known_error": "On metals with no moment on V to Ni or in an f shell in our tests, it told rightly whether a magnet has a net moment or is an antiferromagnet in 4 of 7, gave moments to 7 of 18 that have no magnetic order, and made weak magnets' moments several times too large. Its competing phases and elements may have used any of our builds. Put on one zero, their energies agreed within 0.13 meV per atom in nine of ten, but about one magnetic run in fifty ended in another state."}, "notes": ["The moments are spins alone, and a site's is that within a sphere whose radius is about 0.4 of its atom's shortest bond.", "A label such as Nb1 counts that element's sites, in the structure's order.", "The polarisation is averaged over about 0.1 eV."], "caution": "Some of these results are doubtful; see the notes after them.", "values": {"magnetic_order": "ferromagnetic", "kind_of_order_is_decided_in_this_method": false, "net_moment_μB_per_formula_unit": 1.79, "magnetisation_T": 0.13, "site_moments_μB": {"Nb1": 0.05, "Nb2": 0.09, "Ru1": 0.39, "Ru2": 0.17, "Ru3": 0.43}, "spin_polarisation_at_fermi_level_percent": 41, "list_of_orders": [{"order": "parallel spins", "energy_meV_per_magnetic_atom": 0}, {"order": "another order (0.4 μB on only 3/5 of the Ru)", "energy_meV_per_magnetic_atom": 1.6}, {"order": "spins opposed in all of the Ru1–Ru3 pairs at 3.04 Å and none of the Ru1–Ru1 pairs at 3.22 Å (0.4 μB on only 3/5 of the Ru)", "energy_meV_per_magnetic_atom": 2.5}]}, "structure": {"cell": {"a": 3.212, "c": 15.607}, "sites": [["Zr", "1a", 0, 0, 0], ["Nb", "2g", 0, 0, 0.2051], ["Nb", "2g", 0, 0, 0.4016], ["Ru", "1d", 0.5, 0.5, 0.5], ["Ru", "2h", 0.5, 0.5, 0.1062], ["Ru", "2h", 0.5, 0.5, 0.3042]], "relaxed_in": "r²SCAN", "starting_structure": "a calculated one from the Alexandria database"}, "ground_state": {"method": "r²SCAN", "program": "dft", "energy_above_hull_meV_per_atom": 82}, "notes_on_the_results": {"notes": ["By their coarse meshes of k-points, the list's energies can be several meV off.", "The magnetic order is undecided, since the lowest states are too close to rank with confidence. One of them has opposed spins and no net moment, and the values are for another. DFT often gives a metal weak moments that the real one lacks, so this one's may not be real.", "This is the lowest state found from 31 collinear starts. The list's distances and energies, per magnetic atom, are from rougher runs with fewer k-points, on the structure relaxed from parallel spins. With the two compared states relaxed and with the full k-points, the best other state lies 1.4 meV per magnetic atom higher. The list leaves out further states, from +2.6 up. The atoms that count as magnetic here are 3/5 of the Ru.", "The ground state leaves out spin–orbit coupling, which is strong on Ru, and can change or remove the moments, and with them the order and any gap."]}}